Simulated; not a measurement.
{"formula": "GeTe", "space_group": "R3m", "property": "point defect", "of": {"defect": "Cl on Te's site"}, "method": {"name": "HSE06 supercell at one k-point, with the atoms relaxed from where r²SCAN+rVV10 left them after a search in PBEsol, and corrected for its size, with r²SCAN+rVV10's changes of energy in a larger supercell of 100 atoms", "program": "VASP 6.6.1, with our DFT code for the band gap and the permittivities, and pydefect 0.10.1 for the correction", "known_error": "This sort of defect wasn't checked systematically, but donors' levels deeper than 0.1 eV were 0.3 eV from measured ones on average, and anion vacancies' 0.5 eV; those tests had no larger supercell and no relaxation in the hybrid. This method failed a later check on impurities in Ge, which was that check's only host with a gap under 1 eV. It missed 9 of 19 measured levels, and we allowed at most a fifth. With each missed one put at a band edge, it was off by 31% of the gap on average, and a guess of mid-gap by 24%. That leaves out 11 more, which it hadn't settled or hadn't been run for."}, "notes": ["Charges from +1 to −1 were calculated, in a supercell of 50 atoms whose images lie 10.8 Å apart. There, at one mean-value k-point, away from Γ, VASP relaxed 15 defect structures with PBEsol, and then, with r²SCAN+rVV10, the best at each charge that the defect held. A relaxation stops, often at its first step in the second functional, once it is predicted to gain under 4 meV more in the first or 8 meV in the second, and that gain is counted. One that runs out of steps may have up to 50 meV left. The size correction (after Kumagai and Oba) uses a static permittivity of 39 to 104 by axis.", "Only the nearest neighbours are listed, so longer bonds may be left out.", "A shallow level's depth isn't the hybrid's own, since the model takes its mass and permittivity from the study in r²SCAN.", "The remaining notes are on the crystal's structure and ground state.", "A real form can lie above another if it is made at high pressure or temperature. DFT can also misrank two forms, as r²SCAN puts rutile above anatase, and hcp Co above bcc.", "Without spin–orbit coupling, a narrow gap in r²SCAN+rVV10 of a compound of Sb, Te, Hg or Tl can be too wide as well as too narrow."], "caution": "Some of these results are doubtful; see the notes after them.", "structure": {"cell": {"a": 4.172, "c": 10.81}, "sites": [["Ge", "3a", 0, 0, 0], ["Te", "3a", 0, 0, 0.4677]], "relaxed_in": "r²SCAN+rVV10", "starting_structure": "a calculated one from the Materials Project"}, "values": {"host_band_gap_eV": 0.73, "stable_charges": [1, 0], "further_charges_may_be_stable": true, "transition_levels": [{"charges": "+1/0", "above_valence_band_eV": 0.73, "below_conduction_band_eV": 0.0, "kind": "shallow donor"}]}, "ground_state": {"method": "r²SCAN+rVV10", "program": "our DFT code", "energy_above_hull_meV_per_atom": 24, "magnetic_order": "none"}, "notes_on_the_results": {"notes": ["VASP then relaxed the perfect cell and three of the defect's structures in HSE06, on the same lattice but without dispersion forces. The perfect cell's atoms moved by up to 0.01 Å, which gained 0.02 eV, and the defect's structures were given the same moves beforehand. The valence-band top is the perfect cell's highest level, moved by r²SCAN's step from its k-point to the true top, and the gap of 0.7 eV is HSE06's by our DFT code. These values leave out spin–orbit coupling, which narrows the ground state's gap by 0.08 eV.", "With r²SCAN+rVV10, VASP also relaxed the states that are stable or nearly so in a larger supercell, of 100 atoms whose images lie 14.0 Å apart, and corrected them likewise. That changed their energies by −0.15 eV at +1, −0.13 eV at 0 and −0.08 eV at −1. HSE06 wasn't run in that cell, and its energies at those charges are given the same changes.", "As the Fermi level rises through the gap, the defect's charge goes from +1 to 0. (+1/0) is shallow: no deeper state of its electron was found, and a hydrogen-like model with a calculated band mass of 0.19 free-electron masses binds it by under 0.01 eV. No negative state was found to be stable in the gap (though the crossing (+1/−1) lies only 0.24 eV inside the conduction band).", "Counting from the valence-band top, the study from r²SCAN+rVV10's energies, in the same gap, has (+1/0) shallow, under 0.01 eV from the conduction-band bottom by a hydrogen-like model.", "At a charge of +1, it has 3 Ge at 2.55 to 3.36 Å, where Te had 6 Ge at 2.80 to 3.24 Å (of which 3 Ge are now 3.18 to 3.58 Å away), and lies 0.4 Å off the site.", "The defect's own relaxation in HSE06 gained 0.01 eV at +1, 0.02 eV at 0 and 0.02 eV at −1.", "At a charge of −1 the extra electrons spread widely from each of the search's usual starting structures that settled in PBEsol, whose conduction band lies too low. So four distorted starting structures were relaxed again at a k-point where that band lies 0.08 eV higher. None gave a settled structure with those electrons localised in the gap. A DX centre isn't ruled out.", "The functionals r²SCAN+rVV10, HSE06 and DD-RSH-CAM agree that this defect can turn positive (a donor level), and that it is stable at a charge of +1 and 0. A level counts here however deep it is, and needn't dope the crystal. Further charges may be stable in each. The one level that can be compared is (+1/0): r²SCAN+rVV10, HSE06 and DD-RSH-CAM make it shallow by the same hydrogen-like model, and differ by 1% of the gap. These results aren't independent: each hybrid starts from r²SCAN+rVV10's structures and spins and tries no other charge, and r²SCAN+rVV10 takes HSE06's band edges.", "The remaining notes are on the crystal's structure and ground state.", "The crystal lies 24 meV per atom above another structure of this formula, one from Alexandria in space group R-3m, whose strongest bonds, judged by their lengths, form layers."]}, "run_times": {"this_property": ["Our DFT code, r²SCAN single point, 2 runs (2 atoms): 4 s (9×9×9 k-mesh) and 7 s (196 k-points) on 4 vCPUs (Intel Xeon).", "Our DFT code, r²SCAN single point with band energies, 4 runs (2 atoms): from 4 s (432 k-points, bands at 45 k-points) to 12 s (432 k-points, bands at 249 k-points) on 4 vCPUs, summing to 24 s.", "Our DFT code, HSE06 single point with band energies (2 atoms, 7×7×7 k-mesh, bands at 8 k-points): 24 s on 16 vCPUs (AMD EPYC).", "Our DFT code, r²SCAN DFPT Γ-point phonons, permittivity and Born charges with their ground state (2 atoms, 9×9×9 k-mesh, 18×18×18 k-mesh for the density and further k-points of its own for the field's response): 2.0 min on 4 vCPUs (AMD EPYC).", "pydefect, finite-size charge corrections, 17 runs: 1 to 3 s each on 4 vCPUs (AMD EPYC), summing to 34 s.", "Its runs, timed or not, include those on the perfect crystal, and the semilocal search for the defect's structures."]}}